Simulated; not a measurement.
{"formula": "C16H22F4I2N2", "space_group": "P-1", "property": "spin–orbit splittings at the band edges", "method": {"name": "r²SCAN with spin–orbit coupling", "program": "dft", "known_error": "In our tests on 11 semiconductors with no atom heavier than tellurium, r²SCAN's split-off energies were typically 5% under the measured ones (in Carrier and Wei, arXiv:cond-mat/0403409), while its gaps are usually too narrow, and its spin splittings have had only one test against measurement (Sakano et al., arXiv:1205.3005)."}, "notes": ["The bands, and so the gap, were made self-consistent with spin–orbit coupling, with no atom moved.", "The crystal has an inversion, which with time reversal keeps every level twofold, so no band's spins are split.", "Coordinates of k are in the reciprocal axes of the conventional cell.", "The remaining notes are on the crystal's structure and ground state.", "In a crystal of molecules, the gap in r²SCAN+rVV10 was typically 35 to 45% narrower than by G₀W₀ in our tests."], "values": {"r²SCAN_gap_without_the_coupling_eV": 3.87, "r²SCAN_gap_with_the_coupling_eV": 3.84, "valence_top_at": "zone-boundary point k = (0.5, 0, −0.5)", "conduction_bottom_at": "Γ", "valence_spin_splitting_meV": 0, "valence_spin_splitting_coefficient_α_eV_Å": 0, "conduction_spin_splitting_meV": 0, "conduction_spin_splitting_coefficient_α_eV_Å": 0}, "structure": {"cell": {"a": 5.17, "b": 5.942, "c": 15.034, "alpha": 99.5, "beta": 96.06, "gamma": 100.29}, "sites": [["C", "2i", 0.0222, 0.0026, 0.354], ["C", "2i", 0.1307, 0.2072, 0.4325], ["C", "2i", 0.2363, 0.96, 0.295], ["C", "2i", 0.2485, 0.4223, 0.3958], ["C", "2i", 0.3173, 0.5816, 0.9426], ["C", "2i", 0.4037, 0.694, 0.0318], ["C", "2i", 0.4179, 0.3863, 0.912], ["C", "2i", 0.4538, 0.3683, 0.3342], ["H", "2i", 0.0244, 0.7558, 0.5263], ["H", "2i", 0.0526, 0.1556, 0.6209], ["H", "2i", 0.0899, 0.4795, 0.3566], ["H", "2i", 0.1444, 0.959, 0.6882], ["H", "2i", 0.1595, 0.8186, 0.237], ["H", "2i", 0.2854, 0.1605, 0.4779], ["H", "2i", 0.3404, 0.5669, 0.4515], ["H", "2i", 0.3989, 0.9086, 0.3359], ["H", "2i", 0.3756, 0.6709, 0.6246], ["H", "2i", 0.4698, 0.1401, 0.2178], ["H", "2i", 0.4718, 0.4823, 0.6961], ["N", "2i", 0.3353, 0.1711, 0.2607], ["I", "2i", 0.0426, 0.7021, 0.8561], ["F", "2i", 0.3108, 0.8816, 0.0667], ["F", "2i", 0.3505, 0.2732, 0.8252]], "relaxed_in": "r²SCAN+rVV10", "starting_structure": "a measured one from the Crystallography Open Database"}, "ground_state": {"method": "r²SCAN+rVV10", "program": "dft", "energy_above_hull_meV_per_atom": 241, "magnetic_order": "none"}, "notes_on_the_results": {"notes": ["Without the coupling, neither edge is a threefold level that lies clear of the other bands, so no split-off energy is given.", "The remaining notes are on the crystal's structure and ground state.", "Its volume ends 6% smaller than in the measured structure from which it began. The calculation leaves out thermal and zero-point expansion."]}, "run_times": {"this_property": ["r²SCAN single point, 2 runs (46 atoms): 11 s (24 k-points) and 27 s (112 k-points) on 16 vCPUs (Intel Xeon).", "r²SCAN single point with band energies, 2 runs (46 atoms, 24 k-points): 14 s (bands at 29 k-points) and 31 s (bands at 102 k-points) on 16 vCPUs (Intel Xeon).", "r²SCAN+SOC single point with band energies (46 atoms, 24 k-points, with a search for the band edges over many further k-points): 35 s on 16 vCPUs (Intel Xeon).", "Together these used 31 vCPU-minutes."]}}